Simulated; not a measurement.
{"formula": "CaTe", "space_group": "Fm-3m", "property": "lattice thermal conductivity", "of": {"temperature_K": 600}, "method": {"name": "the phonons' Boltzmann equation with three-phonon, four-phonon and isotope scattering, and wave-like tunnelling between branches, on forces from r²SCAN+rVV10", "program": "The DFT code, phono3py 4.13 and FourPhonon 1.3, with our own scripts for the force constants", "known_error": "In our test of r²SCAN near 300 K on 44 crystals that are bonded in three dimensions, it lay typically 13% above single crystals' measured values and 50% above polycrystals', and one in ten was off by a factor of 2."}, "notes": ["The conductivity is a mean over directions, for the perfect lattice as it is at 0 K, whether or not that survives to this temperature.", "The force constants were fitted to the forces in 72 randomly displaced supercells, with Born charges found by perturbation theory with r²SCAN.", "The strongest bonds set the cubic forces' share, which says little of a loosely held atom.", "The carriers' medians are weighted by the heat that each mode carries, and that of the free path needn't be the product of the other two. These medians follow whichever modes still carry the heat, so more scattering can raise them.", "Branches are counted from the lowest at each wavevector.", "The phonons' mesh has 9,261 wavevectors, and a listed mode's share of the heat is that of all its equivalent wavevectors together. The modes nearest Γ also stand for the longer waves that the mesh misses, so their shares, and those of the lowest frequencies, depend on the mesh. The four-phonon rates are sampled at random, so the lifetime and share of a mode that is scattered mostly that way can be far off.", "Tunnelling between branches is in the conductivity, and is left out of the shares of the heat and of the medians.", "The grains' walls are taken to scatter every phonon.", "Wavevectors q are in the reciprocal axes of the conventional cell.", "The values leave out spin–orbit coupling.", "The remaining notes are on the crystal's structure and ground state.", "The gap in r²SCAN+rVV10 is typically 20 to 30% too narrow, by our tests.", "With spin–orbit coupling a gap in r²SCAN+rVV10 is usually too narrow, so it needn't be nearer the real one than the gap without."], "caution": "The crystal's structure or ground state is in some doubt; see the notes after the results.", "structure": {"cell": {"a": 6.347}, "sites": [["Ca", "4a", 0, 0, 0], ["Te", "4b", 0.5, 0.5, 0.5]], "relaxed_in": "r²SCAN+rVV10", "starting_structure": "a measured one from the Crystallography Open Database"}, "values": {"conductivity_W_per_m_K": 5.2, "isotopically_pure_conductivity_W_per_m_K": 5.3, "conductivity_in_100_nm_grains_W_per_m_K": 3.3, "frequency_below_which_heat_is_carried_in_100_nm_grains_cm-1": {"50%": 67, "90%": 99}, "percent_of_heat_by_the_lowest_three_branches_in_100_nm_grains": 94, "lattice_thermal_diffusivity_mm2_per_s": 4.0, "isochoric_heat_capacity_MJ_per_m3_K": 1.28, "heat_carriers": {"median_free_path_nm": 22, "median_speed_km_per_s": 2.1, "median_lifetime_ps": 11, "percent_of_heat_capacity_that_carries_half_the_heat": 3.3}, "frequency_below_which_heat_is_carried_cm-1": {"50%": 51, "90%": 91}, "percent_of_heat_by_frequency_cm-1": {"0 to 20": 20, "20 to 40": 20, "40 to 60": 17, "60 to 80": 23, "80 to 100": 13, "100 to 120": 3, "over 120": 3}, "percent_of_heat_by_branch": {"1": 43, "2": 29, "3": 25, "4": 1, "5": 1, "6": 2}, "modes_that_carry_the_most_heat": [{"branch": 3, "at": "q = (1/21, 1/21, 1/21)", "equivalent_wavevectors": 8, "frequency_cm-1": 17, "speed_km_per_s": 3.9, "lifetime_ps": 210, "percent_of_heat": 6.5}, {"branch": 1, "at": "q = (2/21, 0, 0)", "equivalent_wavevectors": 6, "frequency_cm-1": 11, "speed_km_per_s": 2.1, "lifetime_ps": 720, "percent_of_heat": 4.5}, {"branch": 2, "at": "q = (2/21, 0, 0)", "equivalent_wavevectors": 6, "frequency_cm-1": 11, "speed_km_per_s": 2.1, "lifetime_ps": 720, "percent_of_heat": 4.5}, {"branch": 1, "at": "q = (2/21, 2/21, 0)", "equivalent_wavevectors": 12, "frequency_cm-1": 15, "speed_km_per_s": 2.1, "lifetime_ps": 370, "percent_of_heat": 3.8}, {"branch": 1, "at": "q = (4/21, 2/21, 0)", "equivalent_wavevectors": 24, "frequency_cm-1": 24, "speed_km_per_s": 2.0, "lifetime_ps": 200, "percent_of_heat": 3.0}, {"branch": 3, "at": "q = (2/21, 2/21, 2/21)", "equivalent_wavevectors": 8, "frequency_cm-1": 34, "speed_km_per_s": 3.8, "lifetime_ps": 73, "percent_of_heat": 1.5}, {"branch": 1, "at": "q = (2/7, 2/21, 0)", "equivalent_wavevectors": 24, "frequency_cm-1": 32, "speed_km_per_s": 1.8, "lifetime_ps": 120, "percent_of_heat": 1.4}, {"branch": 1, "at": "q = (2/7, 4/21, 0)", "equivalent_wavevectors": 24, "frequency_cm-1": 37, "speed_km_per_s": 1.8, "lifetime_ps": 83, "percent_of_heat": 1.0}], "heat_capacity_weighted_anharmonic_linewidth_percent_of_frequency": 3.2, "that_linewidth_without_four_phonon_scattering_percent": 1.8, "cubic_forces_at_classical_thermal_displacements_percent_of_harmonic": 26, "four_phonon_percent_of_heat_carrying_phonons_scattering": 22, "tunnelling_percent_of_conductivity": 1}, "ground_state": {"method": "r²SCAN+rVV10", "program": "dft", "energy_above_hull_meV_per_atom": 0, "magnetic_order": "none"}, "notes_on_the_results": {"notes": ["The conductivity would be 35% higher without four-phonon scattering, and 1% lower in the relaxation-time approximation.", "Our own correction for the longest sound waves, which phono3py's mesh samples poorly, gives 7% of the conductivity.", "By the fitted force constants, the lowest optical mode at Γ is 163 cm⁻¹, with 76% of its kinetic energy on Ca and 24% on Te; and the lowest mode of the waves that double the cell, at X, is 58 cm⁻¹, moving the atoms mostly across the wavevector, with 78% of its kinetic energy on Te and 22% on Ca.", "A separate calculation of its harmonic spectrum, by frozen waves, found no imaginary mode at its own wavevectors.", "The remaining notes are on the crystal's structure and ground state.", "Learned potentials relaxed some other structures of this formula and put them higher, and DFT didn't calculate them, so one may still be lower."]}, "run_times": {"this_property": ["Drawing of randomly displaced supercells: 1 s on 4 vCPUs (AMD EPYC).", "r²SCAN+rVV10 single point, 48 runs: from 8 s (30 atoms, 2×2×2 k-mesh) to 26 s (30 atoms, 3×3×3 k-mesh) on 16 vCPUs (AMD EPYC), summing to 9.6 min.", "r²SCAN+rVV10 single point, 28 runs: from 13 s (16 atoms, 12 k-points) to 27 s (26 atoms, 8 k-points) on 4 vCPUs (AMD EPYC), summing to 9.1 min.", "r²SCAN DFPT permittivity and Born charges with their ground state (2 atoms, 5×5×5 k-mesh, further k-points of its own for the field's response): 7 s on 4 vCPUs (AMD EPYC).", "phono3py and FourPhonon, phonon Boltzmann transport with three-phonon scattering and randomly sampled four-phonon processes, after a fit of force constants to given forces (2 atoms, 9,261 three-phonon q-points): 1.9 min on 16 vCPUs (AMD EPYC).", "Together these used 3.7 vCPU-hours."]}}